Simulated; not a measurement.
{"formula": "BeSiN2", "space_group": "I-42d", "property": "self-trapping of a carrier as a small polaron", "of": {"carrier": "electron"}, "method": {"name": "r²SCAN supercell at one k-point, searched from several distortions in PBEsol, with the carrier's self-interaction avoided by taking its energy from an orbital of the distorted, neutral cell and its forces from a run with a twentieth of it", "program": "VASP 6.6.1, with our DFT code for the permittivities", "known_error": "In 34 cases in oxides and halides, of which only three were free holes, it agreed with measurement on whether a carrier traps itself."}, "notes": ["A starting distortion around a single atom was calculated for Si and Be, and for no other element.", "The remaining notes are on the crystal's structure and ground state.", "The gap in r²SCAN is typically 20 to 30% too narrow, by our tests."], "caution": "Some of these results are doubtful; see the notes after them.", "values": {"trapping_energy_eV": 0.0}, "structure": {"cell": {"a": 4.051, "c": 8.116}, "sites": [["Be", "4a", 0, 0, 0], ["Si", "4b", 0, 0, 0.5], ["N", "8d", 0.2558, 0.25, 0.125]], "relaxed_in": "r²SCAN", "starting_structure": "a calculated one from the Alexandria database"}, "ground_state": {"method": "r²SCAN", "program": "our DFT code", "energy_above_hull_meV_per_atom": 0, "magnetic_order": "none"}, "notes_on_the_results": {"notes": ["The supercell has 96 atoms, and its images lie 9.5 Å apart. In that cell, at one mean-value k-point, away from Γ, VASP relaxed three starting distortions with PBEsol, in which none bound the electron, and then the likeliest of them with r²SCAN. In r²SCAN, at that k-point, the undistorted cell's lowest empty orbital is 41% on N, 34% on Si and 24% on Be, counting only what lies within spheres about the atoms, which would miss much of it if it is s-like.", "No self-trapped electron was found. From the likeliest starting structure it spread too far to count as localised in both functionals, even when the forces that it exerts on the atoms were artificially increased. So the trapping energy is given as 0. A large polaron, wider than the cell, isn't ruled out.", "Another form of this crystal is 2 meV per atom lower, so this one may be unstable to a distortion that this supercell can't hold."]}, "run_times": {"this_property": ["Our DFT code, r²SCAN single point (8 atoms, 128 k-points): 5 s on 4 vCPUs (Intel Xeon).", "Our DFT code, r²SCAN DFPT Γ-point phonons, permittivity and Born charges with their ground state (8 atoms, 128 k-points, further k-points of its own for the field's response): 17 s on 4 vCPUs (AMD EPYC)."]}}